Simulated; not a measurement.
{"material": "amorphous Ge₃₇Te₅₀Se₁₃", "nominal_atomic_percent": {"Ge": 37.0, "Se": 13.0, "Te": 50.0}, "how_its_cells_were_made": "A learned potential (a NEP) cooled 6 melts of about 100 atoms (starting temperature 1200 K) at 0.7 K/ps, under 0.3 GPa, and another, PET-MAD, annealed them. VASP, in r²SCAN+rVV10 without spin, then relaxed each glass's atoms and volume at 0 K. The melts were cooled under a load, which was chosen to bring six trial glasses near their measured densities. So fast a quench leaves more disorder than a real glass has, and the composition may really crystallise or unmix.", "cell": "Number 3 of 6. One cell's values scatter about the glass's.", "atoms_in_the_cell": {"Ge": 37, "Se": 13, "Te": 50}, "structure": {"method": "A learned potential's quench, last relaxed in r²SCAN+rVV10 by our DFT code.", "cubic_cell_side_angstrom": 14.731, "positions_angstrom": {"Ge": [[10.53, 9.27, 11.72], [14.27, 3.48, 4.26], [14.02, 2.01, 10.98], [1.99, 9.9, 9.18], [6.47, 6.31, 11.23], [6.59, 6.07, 0.32], [12.64, 2.24, 7.83], [2.96, 6.84, 13.18], [12.0, 10.12, 8.18], [4.82, 12.0, 8.54], [2.61, 14.02, 11.65], [8.62, 11.7, 13.89], [11.45, 11.2, 4.87], [0.2, 1.32, 13.29], [0.56, 13.09, 10.58], [6.21, 7.71, 6.12], [6.52, 10.83, 4.61], [10.46, 1.59, 3.06], [9.19, 3.84, 8.05], [1.21, 2.06, 7.26], [0.24, 4.76, 14.56], [2.06, 9.39, 1.55], [12.12, 6.29, 12.09], [14.67, 11.36, 12.34], [8.57, 3.11, 1.2], [8.14, 4.7, 12.13], [6.35, 3.95, 5.02], [0.56, 9.97, 4.6], [14.34, 0.97, 4.19], [4.69, 11.68, 3.09], [6.98, 13.54, 11.11], [6.99, 0.11, 3.27], [3.01, 2.21, 4.12], [9.49, 1.17, 5.52], [8.57, 12.48, 7.53], [10.26, 5.15, 13.41], [1.51, 13.13, 0.37]], "Se": [[14.13, 13.91, 13.95], [2.02, 8.17, 3.52], [4.17, 10.36, 1.14], [11.05, 3.02, 6.05], [2.6, 1.14, 13.19], [3.44, 1.88, 6.47], [14.63, 0.21, 6.46], [7.59, 11.71, 9.63], [14.34, 2.55, 0.48], [8.7, 0.57, 1.45], [1.38, 8.35, 14.2], [14.31, 5.22, 12.34], [8.35, 9.76, 12.52]], "Te": [[13.39, 7.79, 8.2], [13.37, 11.76, 6.73], [4.99, 13.87, 1.74], [7.53, 3.01, 10.26], [14.5, 4.23, 6.78], [11.89, 3.42, 10.23], [1.72, 8.49, 6.96], [8.54, 6.25, 6.6], [8.95, 0.51, 11.57], [4.13, 9.98, 6.25], [10.11, 7.14, 10.16], [5.34, 2.6, 2.98], [6.59, 13.31, 6.13], [10.48, 13.23, 12.92], [10.65, 2.78, 14.34], [13.17, 14.49, 10.01], [2.53, 6.58, 10.62], [2.63, 11.68, 12.94], [4.94, 6.53, 2.25], [9.66, 10.08, 6.73], [12.57, 8.75, 4.0], [8.53, 12.28, 3.49], [8.54, 4.97, 4.1], [4.63, 5.58, 6.03], [5.48, 7.78, 13.25], [9.14, 6.69, 0.52], [7.32, 2.22, 6.83], [7.46, 7.95, 9.46], [6.77, 8.25, 3.5], [1.68, 2.3, 9.8], [1.8, 4.41, 3.45], [4.57, 4.71, 10.44], [12.36, 4.52, 2.83], [11.47, 11.39, 10.44], [6.52, 3.64, 13.98], [12.34, 14.36, 3.23], [9.38, 10.65, 1.41], [1.79, 0.25, 2.88], [10.34, 14.37, 7.53], [12.23, 8.57, 13.52], [13.94, 6.39, 1.59], [12.25, 6.77, 5.87], [2.75, 12.09, 4.83], [1.86, 12.41, 8.36], [6.27, 12.74, 13.49], [0.13, 9.11, 10.79], [4.41, 9.79, 10.14], [2.88, 4.63, 14.52], [4.76, 14.62, 10.12], [0.08, 11.07, 1.61]]}}, "density": {"method": "The volume that VASP's r²SCAN+rVV10 gave after the learned potential's quench.", "known_error": "It was about 4% under the measured density in 32 chalcogenide glasses and films.", "g_per_cm3": 5.24}, "thermal_conductivity": {"method": "Calculated by the harmonic theory of Allen and Feldman, in r²SCAN+rVV10 without spin, by our plane-wave PAW DFT code. That relaxed the cell's atoms again at its volume, to 0.003 eV/Å, and found its force constants by perturbation theory, at 300 eV and Γ. They were interpolated to 4×4×4 wavevectors, with the long-ranged forces of the Born charges. A mode's diffusivity sums its couplings to the others by the heat flux, and we gave that sum's delta function a Gaussian's standard deviation of 0.31 meV, which is four spacings of the lower half of the modes. The modes have Bose–Einstein statistics, and the structure is frozen at every temperature. Anharmonicity, the long free paths of sound waves, any electrons' heat and a film's interfaces are left out.", "known_error": "It usually reads low, and it failed its check on changes. For about 35 chalcogenide glasses and films at room temperature, it gave a median of about 0.75 of the measured value, and 0.6 to 1.15 for eight in ten. Most bulk selenides read about 0.7, as did Ge₂Sb₂Te₅, the best-measured film, while one laboratory's films and two Te-rich glasses mostly read high. It followed the changes among bulk Ge–Ga–Se glasses, but among like tellurides it did worse than assuming none. Other temperatures are unchecked, and many such glasses soften or crystallise below 600 K.", "at_300_k_w_per_m_k": 0.136, "along_x_y_and_z_at_300_k_w_per_m_k": [0.132, 0.133, 0.145], "by_temperature_w_per_m_k": {"100 K": 0.127, "150 K": 0.133, "200 K": 0.135, "250 K": 0.136, "300 K": 0.136, "400 K": 0.137, "500 K": 0.137, "600 K": 0.137}}, "dielectric_response": {"method": "Perturbation theory in r²SCAN+rVV10 by our DFT code, on one shifted k-point, with the ions' part from the harmonic modes at Γ. One soft mode can dominate that part in a cell.", "known_error": "These weren't checked against measurements, and defect levels in a quenched cell's gap can inflate them. In 99 chalcogenide cells the electronic constant was a median 6% above that of a method in VASP, and the static one 9%. In this cell, the program warned that the k-points may be too few for this response.", "electronic_dielectric_constant": 15.5, "static_dielectric_constant": 29.0, "mean_born_charges_e": {"Ge": 2.08, "Se": -2.05, "Te": -1.0}}, "run_times": ["r²SCAN+rVV10 relaxation, perturbation theory with a field and Allen–Feldman sums in our DFT code (100 atoms): 1,302 s on 16 vCPUs (AMD EPYC)."]}